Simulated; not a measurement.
{"formula": "Li3Pm2YS6", "space_group": "C2/m", "property": "refractive index and optical absorption", "method": {"name": "r²SCAN by independent particles, moved to HSE06's gap, without excitons, local fields, phonons or spin–orbit coupling", "program": "our DFT code", "known_error": "We have no test with 4f electrons held in the core, and in our tests on 54 other crystals with direct gaps over 1.2 eV, it missed the refractive index measured below the gap by 3% on average."}, "notes": ["The 4f electrons of Pm are held in the core, so every transition from or to them is missing, and the real crystal can absorb light below these onsets.", "The onsets share the error of HSE06's gap. In our tests on six semiconductors with 4f electrons in the core, HSE06's gap was narrower than the measured one, mostly an edge of absorption, by 0.35 eV on average and by up to 0.6.", "Coordinates of k are in the reciprocal axes of the conventional cell.", "The remaining notes are on the crystal's structure and ground state.", "Pm is calculated as trivalent, with its 4f electrons held in the core, so their moment and levels are left out. Its PAW file is pslibrary's, regenerated with an added f projector that was set by agreement with VASP.", "The gap in r²SCAN is usually too narrow, but the 4f levels that are left out, above all Pr's and Tb's, can really lie inside a wide gap, and make the real one narrower still."], "structure": {"cell": {"a": 6.906, "b": 11.975, "c": 6.611, "beta": 110.25}, "sites": [["Li", "2a", 0, 0, 0], ["Li", "4g", 0, 0.3397, 0], ["Pm", "4h", 0, 0.1671, 0.5], ["Y", "2d", 0, 0.5, 0.5], ["S", "4i", 0.2571, 0, 0.7521], ["S", "8j", 0.247, 0.3371, 0.7533]], "relaxed_in": "r²SCAN", "starting_structure": "a calculated one from the Alexandria database"}, "values": {"refractive_index_at_long_wavelengths": 2.33, "electronic_permittivity": 5.45, "refractive_index_at_589_nm": 2.46, "refractive_index_at_589_nm_by_polarisation": {"perpendicular to the ab plane": 2.38, "along a": 2.5, "along b": 2.5}, "birefringence_at_long_wavelengths": 0.096, "birefringence_at_589_nm": 0.116, "abbe_number": 14, "onset_of_direct_absorption_at_1_per_μm_eV": 3.65, "onset_above_band_gap_eV": 0.91, "onset_of_direct_absorption_at_10_per_μm_eV": 3.72, "direct_absorption_at_589_nm_per_μm": 0, "efficiency_of_an_ideal_solar_cell_0.5_μm_thick_by_direct_absorption_percent": 0.6}, "ground_state": {"method": "r²SCAN", "program": "our DFT code", "energy_above_hull_meV_per_atom": 4, "magnetic_order_without_4f_moments": "none"}, "notes_on_the_results": {"notes": ["Every transition is moved up by 0.55 eV, which makes the least direct gap 3.20 eV, as in HSE06. The band gap in HSE06 is 2.74 eV, and without phonons nothing is absorbed between the two.", "The transition across r²SCAN's least direct gap, at the zone-boundary point k = (0.5, 0.5, −0.5), is forbidden or nearly so: its Kane energy 2|p|²/m is under 0.01 eV. The first transition at that point whose mean Kane energy is 1 eV or more lies 0.48 eV higher.", "Direct absorption that is under 1 per μm, but can still matter in a thick piece, begins at the least direct gap of 3.20 eV.", "The polarisations' onsets lie close together: their spread, from where one reaches 1 per μm to where all do, is 0.03 eV.", "Up to 10 eV, the mean ε₂, smoothed by 0.1 eV, has peaks of 8.6 at 4.5 eV and 11 at 6.9 eV.", "Sunlight (AM1.5G) offers 3.7 mA/cm² above the band gap of 2.74 eV, of which a film 500 nm thick on a mirror, with no reflection at its front, absorbs 0.3 by direct transitions. With only the radiative loss of a perfect absorber with that gap, a film's efficiency would be 0.6%. With so indirect a gap a real film also absorbs with a phonon's help, as silicon does, and could be far more efficient."]}, "run_times": {"this_property": ["Our DFT code, HSE06 single point with band energies (12 atoms, 36 k-points, bands at 3 k-points): 69 s on 16 vCPUs (Intel Xeon).", "Our DFT code, r²SCAN single point with independent-particle optics (12 atoms, 80 k-points, 103 bands, k·p interpolation between the k-points): 2.6 min on 4 vCPUs (Intel Xeon).", "Our DFT code, r²SCAN single point with independent-particle optics (12 atoms, 80 k-points, 1 k-point for the optics, 38 empty bands): 26 s on 4 vCPUs (Intel Xeon).", "Together these used 31 vCPU-minutes."]}}